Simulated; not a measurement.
{"material": "amorphous Tb₀.₇B₀.₃O₁.₅ on GaN", "family": "amorphous insulators on GaN and silicon carbide", "design": {"channel": "GaN", "host": "Tb", "guest": "B", "share": 0.3, "nitrogen": 0}, "what": "one periodic stack of amorphous Tb₀.₇B₀.₃O₁.₅ and GaN(0001), with two interfaces", "formula": "Ga120Tb31B13H18N120O75", "method": "Quenched from the melt with the learned potential PET-MAD, and partly relaxed in r²SCAN (our DFT code) with the channel's inner planes held. The barriers use this stack's line-up, HSE06 edges for the channel, and dielectric-dependent PBE0 edges for the vibrating glass. The channel is two mirrored halves, whose backs are capped with hydrogen and face each other across a gap.", "check_against_measurements": {"summary": "Barriers for holes were compared with 18 photoemission values from three groups, mostly of simple oxides on GaN. A change of insulator within one group's values was 0.63 eV off, against 1.03 eV for predicting no change, but among the metal oxides alone it was hardly better than predicting no change. Barriers for electrons failed the same check (1.6 eV off, no better than no change), and oxynitrides, the interface's own dipole and the other properties are unchecked.", "properties": {"barrier for holes": {"bar": "missed, with an error in a change of 0.63 eV, where 0.5 was allowed and predicting no change gives 1.03", "least_change_taken_as_resolved": "0.65 eV"}}, "failed": {"barrier for electrons": "an error in a change of 1.63 eV, against a bar of 0.50 and 1.60 for predicting no change"}}, "known_limit": "Against 12 measured cases on GaN and SiC, ten of this method's conduction edges were within about 0.8 eV, as often high as low. MgO's was about 3 eV too low, and that of an oxide of Al and Ti 1.5 eV too high. So a change in the barrier for electrons between insulators was no better than predicting none. Where our DFT code holds a lanthanide's 4f shell in the core, it uses pslibrary's PAW files with an added f projector. That projector was set by agreement with VASP, so a repeat in VASP isn't wholly independent.", "caveats": ["The learned potential treated Tb as Y. DFT has Tb with its 4f shell in the core, so the edges leave out any 4f levels.", "By our own rule, a cell is partly crystallised if its cations' strongest Bragg peak is over half a perfect crystal's. Glassy ones have 0.15 to 0.4 of it, and some lie between.", "The hybrid's gaps of these glasses can miss those of real films by about 2 eV either way. Silica's is 9.9 eV against a measured 8.9 (Afanas'ev and Stesmans, 2000), and MgO's barriers on GaN are 2.3 eV for holes and 0.1 for electrons, against a measured 1.2 and 2.8 (Supardan and colleagues, 2019)."], "quench_ps": 13.8, "partly_crystallised": false, "strongest_bragg_peak_of_the_cations": 0.223, "barriers_ev": {"electrons": 2.464, "holes": 0.719}, "r2scan_gap_at_one_k_point_ev": 2.198, "largest_force_left_ev_angstrom": 0.251, "structure_from_learned_potential": {"lattice_angstrom": [[9.567, 5.524, 0.0], [-9.567, 5.524, 0.0], [0.0, 0.0, 46.158]], "sites_fractional": [["Ga", 0.0102, 0.502, 0.6077], ["Ga", 0.1718, 0.8327, 0.6103], ["Ga", 0.0002, 0.0022, 0.6095], ["Ga", 0.1633, 0.3306, 0.6085], ["Ga", 0.3397, 0.6677, 0.6099], ["Ga", 0.3292, 0.1634, 0.6091], ["Ga", 0.4967, 0.4979, 0.6075], ["Ga", 0.6721, 0.8297, 0.6079], ["Ga", 0.4997, 0.998, 0.6078], ["Ga", 0.6636, 0.3309, 0.598], ["Ga", 0.8351, 0.6617, 0.6085], ["Ga", 0.8335, 0.1753, 0.6093], ["N", 0.1736, 0.6704, 0.5943], ["N", 0.3329, 0.9992, 0.5944], ["N", 0.1654, 0.1646, 0.594], ["N", 0.331, 0.4984, 0.5942], ["N", 0.5053, 0.833, 0.5942], ["N", 0.496, 0.3302, 0.5933], ["N", 0.6688, 0.6609, 0.5937], ["N", 0.8343, 0.0049, 0.5954], ["N", 0.6655, 0.1645, 0.5929], ["N", 0.8363, 0.4967, 0.5938], ["N", 0.0015, 0.8325, 0.5961], ["N", 0.0004, 0.3336, 0.5932], ["Ga", 0.1687, 0.6682, 0.5521], ["Ga", 0.3328, 0.9996, 0.5522], ["Ga", 0.1661, 0.1663, 0.552], ["Ga", 0.3321, 0.5001, 0.5521], ["Ga", 0.5003, 0.8325, 0.5521], ["Ga", 0.4966, 0.3328, 0.5505], ["Ga", 0.667, 0.6661, 0.5517], ["Ga", 0.8339, 0.0009, 0.5525], ["Ga", 0.6668, 0.1636, 0.5504], ["Ga", 0.8363, 0.5022, 0.5506], ["Ga", 0.0012, 0.8342, 0.5527], ["Ga", 0.0002, 0.3331, 0.5516], ["N", 0.0, 0.5, 0.5377], ["N", 0.1667, 0.8333, 0.5377], ["N", 0.0, 0.0, 0.5377], ["N", 0.1667, 0.3333, 0.5377], ["N", 0.3333, 0.6667, 0.5377], ["N", 0.3333, 0.1667, 0.5377], ["N", 0.5, 0.5, 0.5377], ["N", 0.6667, 0.8333, 0.5377], ["N", 0.5, 0.0, 0.5377], ["N", 0.6667, 0.3333, 0.5377], ["N", 0.8333, 0.6667, 0.5377], ["N", 0.8333, 0.1667, 0.5377], ["Ga", 0.0, 0.5, 0.4953], ["Ga", 0.1667, 0.8333, 0.4953], ["Ga", 0.0, 0.0, 0.4953], ["Ga", 0.1667, 0.3333, 0.4953], ["Ga", 0.3333, 0.6667, 0.4953], ["Ga", 0.3333, 0.1667, 0.4953], ["Ga", 0.5, 0.5, 0.4953], ["Ga", 0.6667, 0.8333, 0.4953], ["Ga", 0.5, 0.0, 0.4953], ["Ga", 0.6667, 0.3333, 0.4953], ["Ga", 0.8333, 0.6667, 0.4953], ["Ga", 0.8333, 0.1667, 0.4953], ["N", 0.1667, 0.6667, 0.4815], ["N", 0.3333, 1.0, 0.4815], ["N", 0.1667, 0.1667, 0.4815], ["N", 0.3333, 0.5, 0.4815], ["N", 0.5, 0.8333, 0.4815], ["N", 0.5, 0.3333, 0.4815], ["N", 0.6667, 0.6667, 0.4815], ["N", 0.8333, 1.0, 0.4815], ["N", 0.6667, 0.1667, 0.4815], ["N", 0.8333, 0.5, 0.4815], ["N", 0.0, 0.8333, 0.4815], ["N", 1.0, 0.3333, 0.4815], ["Ga", 0.1667, 0.6667, 0.4391], ["Ga", 0.3333, 1.0, 0.4391], ["Ga", 0.1667, 0.1667, 0.4391], ["Ga", 0.3333, 0.5, 0.4391], ["Ga", 0.5, 0.8333, 0.4391], ["Ga", 0.5, 0.3333, 0.4391], ["Ga", 0.6667, 0.6667, 0.4391], ["Ga", 0.8333, 1.0, 0.4391], ["Ga", 0.6667, 0.1667, 0.4391], ["Ga", 0.8333, 0.5, 0.4391], ["Ga", 0.0, 0.8333, 0.4391], ["Ga", 1.0, 0.3333, 0.4391], ["N", 0.0, 0.5, 0.4252], ["N", 0.1667, 0.8333, 0.4252], ["N", 0.0, 0.0, 0.4252], ["N", 0.1667, 0.3333, 0.4252], ["N", 0.3333, 0.6667, 0.4252], ["N", 0.3333, 0.1667, 0.4252], ["N", 0.5, 0.5, 0.4252], ["N", 0.6667, 0.8333, 0.4252], ["N", 0.5, 0.0, 0.4252], ["N", 0.6667, 0.3333, 0.4252], ["N", 0.8333, 0.6667, 0.4252], ["N", 0.8333, 0.1667, 0.4252], ["Ga", 0.0, 0.5, 0.3828], ["Ga", 0.1667, 0.8333, 0.3828], ["Ga", 0.0, 0.0, 0.3828], ["Ga", 0.1667, 0.3333, 0.3828], ["Ga", 0.3333, 0.6667, 0.3828], ["Ga", 0.3333, 0.1667, 0.3828], ["Ga", 0.5, 0.5, 0.3828], ["Ga", 0.6667, 0.8333, 0.3828], ["Ga", 0.5, 0.0, 0.3828], ["Ga", 0.6667, 0.3333, 0.3828], ["Ga", 0.8333, 0.6667, 0.3828], ["Ga", 0.8333, 0.1667, 0.3828], ["N", 0.1667, 0.6667, 0.3689], ["N", 0.3333, 1.0, 0.3689], ["N", 0.1667, 0.1667, 0.3689], ["N", 0.3333, 0.5, 0.3689], ["N", 0.5, 0.8333, 0.3689], ["N", 0.5, 0.3333, 0.3689], ["N", 0.6667, 0.6667, 0.3689], ["N", 0.8333, 1.0, 0.3689], ["N", 0.6667, 0.1667, 0.3689], ["N", 0.8333, 0.5, 0.3689], ["N", 0.0, 0.8333, 0.3689], ["N", 1.0, 0.3333, 0.3689], ["H", 0.3333, 1.0, 0.3468], ["H", 0.1667, 0.1667, 0.3468], ["H", 0.3333, 0.5, 0.3468], ["H", 0.5, 0.8333, 0.3468], ["H", 0.6667, 0.6667, 0.3468], ["H", 0.6667, 0.1667, 0.3468], ["H", 0.8333, 0.5, 0.3468], ["H", 0.0, 0.8333, 0.3468], ["H", 1.0, 0.3333, 0.3468], ["Ga", 0.9966, 0.5003, 0.0006], ["Ga", 0.1687, 0.8335, 0.0016], ["Ga", 0.9994, 0.9994, 0.0011], ["Ga", 0.1686, 0.3436, 0.9986], ["Ga", 0.3422, 0.6676, 0.0027], ["Ga", 0.3285, 0.1606, 0.0034], ["Ga", 0.5048, 0.4973, 0.9964], ["Ga", 0.6708, 0.8297, 0.9968], ["Ga", 0.5026, 0.9949, 0.9995], ["Ga", 0.6664, 0.3245, 0.9983], ["Ga", 0.8344, 0.6633, 0.0021], ["Ga", 0.8409, 0.1669, 0.9983], ["N", 0.1685, 0.6661, 0.0132], ["N", 0.3351, 0.9975, 0.0152], ["N", 0.1645, 0.172, 0.0135], ["N", 0.3406, 0.4982, 0.0137], ["N", 0.5085, 0.8322, 0.0144], ["N", 0.5005, 0.3284, 0.0123], ["N", 0.6664, 0.6623, 0.0131], ["N", 0.8333, 0.9969, 0.0135], ["N", 0.6707, 0.1628, 0.0128], ["N", 0.8278, 0.4925, 0.0145], ["N", 0.0014, 0.8323, 0.0147], ["N", 0.0025, 0.3379, 0.014], ["Ga", 0.1667, 0.6664, 0.0564], ["Ga", 0.3342, 0.9994, 0.057], ["Ga", 0.1657, 0.168, 0.0563], ["Ga", 0.3347, 0.4988, 0.0559], ["Ga", 0.5025, 0.8339, 0.0562], ["Ga", 0.5013, 0.3342, 0.0556], ["Ga", 0.6655, 0.6663, 0.0555], ["Ga", 0.8323, 0.9992, 0.0557], ["Ga", 0.6677, 0.1664, 0.0554], ["Ga", 0.8321, 0.4982, 0.0565], ["Ga", 0.0001, 0.8333, 0.0568], ["Ga", 0.0002, 0.3335, 0.056], ["N", 0.0, 0.5, 0.0701], ["N", 0.1667, 0.8333, 0.0701], ["N", 0.0, 0.0, 0.0701], ["N", 0.1667, 0.3333, 0.0701], ["N", 0.3333, 0.6667, 0.0701], ["N", 0.3333, 0.1667, 0.0701], ["N", 0.5, 0.5, 0.0701], ["N", 0.6667, 0.8333, 0.0701], ["N", 0.5, 0.0, 0.0701], ["N", 0.6667, 0.3333, 0.0701], ["N", 0.8333, 0.6667, 0.0701], ["N", 0.8333, 0.1667, 0.0701], ["Ga", 0.0, 0.5, 0.1125], ["Ga", 0.1667, 0.8333, 0.1125], ["Ga", 0.0, 0.0, 0.1125], ["Ga", 0.1667, 0.3333, 0.1125], ["Ga", 0.3333, 0.6667, 0.1125], ["Ga", 0.3333, 0.1667, 0.1125], ["Ga", 0.5, 0.5, 0.1125], ["Ga", 0.6667, 0.8333, 0.1125], ["Ga", 0.5, 0.0, 0.1125], ["Ga", 0.6667, 0.3333, 0.1125], ["Ga", 0.8333, 0.6667, 0.1125], ["Ga", 0.8333, 0.1667, 0.1125], ["N", 0.1667, 0.6667, 0.1264], ["N", 0.3333, 1.0, 0.1264], ["N", 0.1667, 0.1667, 0.1264], ["N", 0.3333, 0.5, 0.1264], ["N", 0.5, 0.8333, 0.1264], ["N", 0.5, 0.3333, 0.1264], ["N", 0.6667, 0.6667, 0.1264], ["N", 0.8333, 1.0, 0.1264], ["N", 0.6667, 0.1667, 0.1264], ["N", 0.8333, 0.5, 0.1264], ["N", 0.0, 0.8333, 0.1264], ["N", 1.0, 0.3333, 0.1264], ["Ga", 0.1667, 0.6667, 0.1688], ["Ga", 0.3333, 1.0, 0.1688], ["Ga", 0.1667, 0.1667, 0.1688], ["Ga", 0.3333, 0.5, 0.1688], ["Ga", 0.5, 0.8333, 0.1688], ["Ga", 0.5, 0.3333, 0.1688], ["Ga", 0.6667, 0.6667, 0.1688], ["Ga", 0.8333, 1.0, 0.1688], ["Ga", 0.6667, 0.1667, 0.1688], ["Ga", 0.8333, 0.5, 0.1688], ["Ga", 0.0, 0.8333, 0.1688], ["Ga", 1.0, 0.3333, 0.1688], ["N", 0.0, 0.5, 0.1827], ["N", 0.1667, 0.8333, 0.1827], ["N", 0.0, 0.0, 0.1827], ["N", 0.1667, 0.3333, 0.1827], ["N", 0.3333, 0.6667, 0.1827], ["N", 0.3333, 0.1667, 0.1827], ["N", 0.5, 0.5, 0.1827], ["N", 0.6667, 0.8333, 0.1827], ["N", 0.5, 0.0, 0.1827], ["N", 0.6667, 0.3333, 0.1827], ["N", 0.8333, 0.6667, 0.1827], ["N", 0.8333, 0.1667, 0.1827], ["Ga", 0.0, 0.5, 0.2251], ["Ga", 0.1667, 0.8333, 0.2251], ["Ga", 0.0, 0.0, 0.2251], ["Ga", 0.1667, 0.3333, 0.2251], ["Ga", 0.3333, 0.6667, 0.2251], ["Ga", 0.3333, 0.1667, 0.2251], ["Ga", 0.5, 0.5, 0.2251], ["Ga", 0.6667, 0.8333, 0.2251], ["Ga", 0.5, 0.0, 0.2251], ["Ga", 0.6667, 0.3333, 0.2251], ["Ga", 0.8333, 0.6667, 0.2251], ["Ga", 0.8333, 0.1667, 0.2251], ["N", 0.1667, 0.6667, 0.2389], ["N", 0.3333, 1.0, 0.2389], ["N", 0.1667, 0.1667, 0.2389], ["N", 0.3333, 0.5, 0.2389], ["N", 0.5, 0.8333, 0.2389], ["N", 0.5, 0.3333, 0.2389], ["N", 0.6667, 0.6667, 0.2389], ["N", 0.8333, 1.0, 0.2389], ["N", 0.6667, 0.1667, 0.2389], ["N", 0.8333, 0.5, 0.2389], ["N", 0.0, 0.8333, 0.2389], ["N", 1.0, 0.3333, 0.2389], ["H", 0.3333, 1.0, 0.261], ["H", 0.1667, 0.1667, 0.261], ["H", 0.3333, 0.5, 0.261], ["H", 0.5, 0.8333, 0.261], ["H", 0.6667, 0.6667, 0.261], ["H", 0.6667, 0.1667, 0.261], ["H", 0.8333, 0.5, 0.261], ["H", 0.0, 0.8333, 0.261], ["H", 1.0, 0.3333, 0.261], ["O", 0.7055, 0.4102, 0.8229], ["O", 0.5607, 0.695, 0.7049], ["O", 0.8464, 0.6433, 0.9626], ["O", 0.6094, 0.2055, 0.695], ["O", 0.4176, 0.2371, 0.7051], ["O", 0.3621, 0.324, 0.8962], ["O", 0.653, 0.4349, 0.6944], ["O", 0.644, 0.2941, 0.9574], ["O", 0.8669, 0.5558, 0.9188], ["Tb", 0.7538, 0.8122, 0.8625], ["B", 0.7288, 0.0733, 0.8255], ["O", 0.9898, 0.9985, 0.6501], ["Tb", 0.4319, 0.5059, 0.8678], ["O", 0.9459, 0.9912, 0.8488], ["O", 0.5231, 0.1485, 0.9182], ["B", 0.5515, 0.8429, 0.8946], ["O", 0.3952, 0.8729, 0.6995], ["Tb", 0.1048, 0.9421, 0.8593], ["Tb", 0.0021, 0.8364, 0.673], ["O", 0.5771, 0.6214, 0.7526], ["O", 0.3588, 0.6805, 0.6495], ["O", 0.1157, 0.2548, 0.708], ["B", 0.2474, 0.5446, 0.9481], ["Tb", 0.6198, 0.1029, 0.8786], ["B", 0.0952, 0.4897, 0.8552], ["O", 0.032, 0.986, 0.9606], ["O", 0.1605, 0.9365, 0.7081], ["O", 0.4519, 0.0289, 0.7578], ["O", 0.0009, 0.5227, 0.7726], ["Tb", 0.3263, 0.8249, 0.9341], ["O", 0.9952, 0.4427, 0.876], ["B", 0.8127, 0.7824, 0.7917], ["O", 0.8699, 0.7026, 0.7828], ["Tb", 0.552, 0.8642, 0.672], ["Tb", 0.7497, 0.8495, 0.7316], ["O", 0.8423, 0.2528, 0.7464], ["O", 0.18, 0.8356, 0.6515], ["O", 0.7155, 0.7307, 0.814], ["Tb", 0.2572, 0.5167, 0.8051], ["O", 0.8931, 0.1779, 0.9609], ["O", 0.2498, 0.0743, 0.8975], ["O", 0.5821, 0.8803, 0.7489], ["Tb", 0.9536, 0.1498, 0.6741], ["O", 0.4844, 0.4766, 0.6468], ["O", 0.6887, 0.9513, 0.8971], ["Tb", 0.0603, 0.7141, 0.8052], ["O", 0.279, 0.1167, 0.9632], ["O", 0.2065, 0.5701, 0.9223], ["O", 0.4491, 0.8788, 0.8938], ["Tb", 0.02, 0.2058, 0.8594], ["O", 0.8401, 0.6346, 0.6486], ["B", 0.2766, 0.1936, 0.8834], ["O", 0.4106, 0.2965, 0.7824], ["O", 0.9604, 0.5072, 0.7043], ["Tb", 0.2736, 0.267, 0.7462], ["O", 0.7062, 0.8227, 0.9581], ["Tb", 0.704, 0.6576, 0.9283], ["Tb", 0.6436, 0.0913, 0.733], ["B", 0.507, 0.5881, 0.7263], ["O", 0.8308, 0.2174, 0.6483], ["O", 0.648, 0.3113, 0.8691], ["O", 0.7554, 0.0062, 0.7001], ["O", 0.6479, 0.9435, 0.8388], ["Tb", 0.3428, 0.7961, 0.7455], ["O", 0.3255, 0.1676, 0.6485], ["Tb", 0.8107, 0.3301, 0.7876], ["O", 0.4494, 0.5352, 0.822], ["O", 0.2027, 0.9239, 0.8197], ["O", 0.8614, 0.8361, 0.9042], ["O", 0.0947, 0.5593, 0.8306], ["Tb", 0.6593, 0.6196, 0.6726], ["O", 0.167, 0.868, 0.9596], ["Tb", 0.3119, 0.3336, 0.6748], ["O", 0.1927, 0.0427, 0.7553], ["Tb", 0.3687, 0.0872, 0.793], ["O", 0.1415, 0.3085, 0.6476], ["O", 0.1746, 0.3649, 0.7709], ["O", 0.5186, 0.4793, 0.9565], ["Tb", 0.5924, 0.838, 0.7944], ["O", 0.5321, 0.1633, 0.8299], ["B", 0.6491, 0.2229, 0.9326], ["O", 0.0219, 0.5164, 0.6469], ["B", 0.1568, 0.9884, 0.959], ["O", 0.2211, 0.1906, 0.8567], ["B", 0.6226, 0.2932, 0.84], ["O", 0.6583, 0.5766, 0.8796], ["O", 0.8444, 0.7384, 0.7077], ["Tb", 0.991, 0.361, 0.9258], ["O", 0.3444, 0.6633, 0.9626], ["Tb", 0.8861, 0.5931, 0.7402], ["O", 0.1311, 0.8023, 0.7513], ["O", 0.9562, 0.7214, 0.8477], ["B", 0.1602, 0.9289, 0.7386], ["B", 0.5591, 0.2968, 0.7001], ["O", 0.9698, 0.5125, 0.9604], ["O", 0.6811, 0.8023, 0.647], ["Tb", 0.1915, 0.6536, 0.6777], ["Tb", 0.3679, 0.0355, 0.6781], ["O", 0.7614, 0.2378, 0.9179], ["O", 0.2332, 0.6026, 0.7203], ["O", 0.7129, 0.4219, 0.7622], ["O", 0.8207, 0.8905, 0.7763], ["Tb", 0.4348, 0.2705, 0.9349], ["O", 0.1801, 0.4105, 0.9597], ["O", 0.7144, 0.0843, 0.7966], ["O", 0.4055, 0.4607, 0.7181], ["O", 0.3602, 0.7279, 0.79], ["O", 0.8144, 0.1875, 0.8425], ["Tb", 0.8311, 0.528, 0.8714], ["Tb", 0.8668, 0.0071, 0.931], ["Tb", 0.8236, 0.4045, 0.6697], ["O", 0.1939, 0.4438, 0.8542], ["O", 0.5075, 0.0061, 0.6469], ["O", 0.476, 0.9585, 0.9617], ["Tb", 0.0629, 0.4059, 0.7363], ["B", 0.8969, 0.5699, 0.9474], ["O", 0.5284, 0.7108, 0.8907], ["Tb", 0.598, 0.4931, 0.7911], ["O", 0.0023, 0.1923, 0.9041]]}, "structure_after_r2scan": {"lattice_angstrom": [[9.567, 5.524, 0.0], [-9.567, 5.524, 0.0], [0.0, 0.0, 46.158]], "sites_fractional": [["Ga", 0.0098, 0.5035, 0.6077], ["Ga", 0.1717, 0.8342, 0.6102], ["Ga", 0.0004, 0.0043, 0.609], ["Ga", 0.1638, 0.3326, 0.6084], ["Ga", 0.3413, 0.6697, 0.6096], ["Ga", 0.3294, 0.1647, 0.6093], ["Ga", 0.4973, 0.4992, 0.6076], ["Ga", 0.6721, 0.8319, 0.6086], ["Ga", 0.4996, 0.0006, 0.6082], ["Ga", 0.6639, 0.3319, 0.5983], ["Ga", 0.8336, 0.6625, 0.6088], ["Ga", 0.8335, 0.1767, 0.6092], ["N", 0.1743, 0.6718, 0.5944], ["N", 0.3328, 0.0007, 0.5944], ["N", 0.1661, 0.1666, 0.5939], ["N", 0.3319, 0.4998, 0.5942], ["N", 0.5063, 0.836, 0.5944], ["N", 0.4964, 0.3315, 0.5935], ["N", 0.6686, 0.6634, 0.594], ["N", 0.8343, 0.0063, 0.5953], ["N", 0.6657, 0.1658, 0.5928], ["N", 0.8361, 0.4986, 0.5939], ["N", 0.0008, 0.8334, 0.5962], ["N", 0.0006, 0.3352, 0.5932], ["Ga", 0.169, 0.6685, 0.5523], ["Ga", 0.3328, 0.9998, 0.5523], ["Ga", 0.1662, 0.1667, 0.5521], ["Ga", 0.3322, 0.5002, 0.5521], ["Ga", 0.5006, 0.8331, 0.5523], ["Ga", 0.4965, 0.3329, 0.5508], ["Ga", 0.667, 0.6665, 0.5519], ["Ga", 0.8336, 0.001, 0.5526], ["Ga", 0.6668, 0.1637, 0.5506], ["Ga", 0.8363, 0.5024, 0.5508], ["Ga", 0.001, 0.8341, 0.5529], ["Ga", 0.0004, 0.3333, 0.5517], ["N", 0.0, 0.5, 0.5377], ["N", 0.1667, 0.8333, 0.5377], ["N", 0.0, 0.0, 0.5377], ["N", 0.1667, 0.3333, 0.5377], ["N", 0.3333, 0.6667, 0.5377], ["N", 0.3333, 0.1667, 0.5377], ["N", 0.5, 0.5, 0.5377], ["N", 0.6667, 0.8333, 0.5377], ["N", 0.5, 0.0, 0.5377], ["N", 0.6667, 0.3333, 0.5377], ["N", 0.8333, 0.6667, 0.5377], ["N", 0.8333, 0.1667, 0.5377], ["Ga", 0.0, 0.5, 0.4953], ["Ga", 0.1667, 0.8333, 0.4953], ["Ga", 0.0, 0.0, 0.4953], ["Ga", 0.1667, 0.3333, 0.4953], ["Ga", 0.3333, 0.6667, 0.4953], ["Ga", 0.3333, 0.1667, 0.4953], ["Ga", 0.5, 0.5, 0.4953], ["Ga", 0.6667, 0.8333, 0.4953], ["Ga", 0.5, 0.0, 0.4953], ["Ga", 0.6667, 0.3333, 0.4953], ["Ga", 0.8333, 0.6667, 0.4953], ["Ga", 0.8333, 0.1667, 0.4953], ["N", 0.1667, 0.6667, 0.4815], ["N", 0.3333, 1.0, 0.4815], ["N", 0.1667, 0.1667, 0.4815], ["N", 0.3333, 0.5, 0.4815], ["N", 0.5, 0.8333, 0.4815], ["N", 0.5, 0.3333, 0.4815], ["N", 0.6667, 0.6667, 0.4815], ["N", 0.8333, 1.0, 0.4815], ["N", 0.6667, 0.1667, 0.4815], ["N", 0.8333, 0.5, 0.4815], ["N", 0.0, 0.8333, 0.4815], ["N", 1.0, 0.3333, 0.4815], ["Ga", 0.1667, 0.6667, 0.4391], ["Ga", 0.3333, 1.0, 0.4391], ["Ga", 0.1667, 0.1667, 0.4391], ["Ga", 0.3333, 0.5, 0.4391], ["Ga", 0.5, 0.8333, 0.4391], ["Ga", 0.5, 0.3333, 0.4391], ["Ga", 0.6667, 0.6667, 0.4391], ["Ga", 0.8333, 1.0, 0.4391], ["Ga", 0.6667, 0.1667, 0.4391], ["Ga", 0.8333, 0.5, 0.4391], ["Ga", 0.0, 0.8333, 0.4391], ["Ga", 1.0, 0.3333, 0.4391], ["N", 0.0, 0.5, 0.4252], ["N", 0.1667, 0.8333, 0.4252], ["N", 0.0, 0.0, 0.4252], ["N", 0.1667, 0.3333, 0.4252], ["N", 0.3333, 0.6667, 0.4252], ["N", 0.3333, 0.1667, 0.4252], ["N", 0.5, 0.5, 0.4252], ["N", 0.6667, 0.8333, 0.4252], ["N", 0.5, 0.0, 0.4252], ["N", 0.6667, 0.3333, 0.4252], ["N", 0.8333, 0.6667, 0.4252], ["N", 0.8333, 0.1667, 0.4252], ["Ga", 0.0, 0.5, 0.3828], ["Ga", 0.1667, 0.8333, 0.3828], ["Ga", 0.0, 0.0, 0.3828], ["Ga", 0.1667, 0.3333, 0.3828], ["Ga", 0.3333, 0.6667, 0.3828], ["Ga", 0.3333, 0.1667, 0.3828], ["Ga", 0.5, 0.5, 0.3828], ["Ga", 0.6667, 0.8333, 0.3828], ["Ga", 0.5, 0.0, 0.3828], ["Ga", 0.6667, 0.3333, 0.3828], ["Ga", 0.8333, 0.6667, 0.3828], ["Ga", 0.8333, 0.1667, 0.3828], ["N", 0.1667, 0.6667, 0.3689], ["N", 0.3333, 1.0, 0.3689], ["N", 0.1667, 0.1667, 0.3689], ["N", 0.3333, 0.5, 0.3689], ["N", 0.5, 0.8333, 0.3689], ["N", 0.5, 0.3333, 0.3689], ["N", 0.6667, 0.6667, 0.3689], ["N", 0.8333, 1.0, 0.3689], ["N", 0.6667, 0.1667, 0.3689], ["N", 0.8333, 0.5, 0.3689], ["N", 0.0, 0.8333, 0.3689], ["N", 1.0, 0.3333, 0.3689], ["H", 0.3333, 1.0, 0.3468], ["H", 0.1667, 0.1667, 0.3468], ["H", 0.3333, 0.5, 0.3468], ["H", 0.5, 0.8333, 0.3468], ["H", 0.6667, 0.6667, 0.3468], ["H", 0.6667, 0.1667, 0.3468], ["H", 0.8333, 0.5, 0.3468], ["H", 0.0, 0.8333, 0.3468], ["H", 1.0, 0.3333, 0.3468], ["Ga", 0.9928, 0.5025, 0.0003], ["Ga", 0.1658, 0.835, 0.0014], ["Ga", 0.9968, 0.001, 0.001], ["Ga", 0.1653, 0.3451, 0.9984], ["Ga", 0.3392, 0.668, 0.0027], ["Ga", 0.3268, 0.1628, 0.0031], ["Ga", 0.5015, 0.4986, 0.9967], ["Ga", 0.6675, 0.8314, 0.9967], ["Ga", 0.5008, 0.9962, 0.9993], ["Ga", 0.6618, 0.3259, 0.9984], ["Ga", 0.8307, 0.6646, 0.0017], ["Ga", 0.8392, 0.1696, 0.9984], ["N", 0.1659, 0.6677, 0.013], ["N", 0.3332, 0.9989, 0.0147], ["N", 0.1623, 0.1733, 0.0134], ["N", 0.3371, 0.499, 0.0138], ["N", 0.5053, 0.8331, 0.0144], ["N", 0.4974, 0.33, 0.0127], ["N", 0.6639, 0.6646, 0.0131], ["N", 0.8312, 0.9986, 0.0133], ["N", 0.6686, 0.1647, 0.0127], ["N", 0.8248, 0.4943, 0.0144], ["N", 0.9989, 0.8335, 0.0144], ["N", 0.0007, 0.341, 0.014], ["Ga", 0.1662, 0.6665, 0.0562], ["Ga", 0.3342, 0.9997, 0.0567], ["Ga", 0.1654, 0.1683, 0.0561], ["Ga", 0.3342, 0.4988, 0.0559], ["Ga", 0.5022, 0.8341, 0.0561], ["Ga", 0.5008, 0.3343, 0.0556], ["Ga", 0.6652, 0.6667, 0.0554], ["Ga", 0.832, 0.9994, 0.0556], ["Ga", 0.6674, 0.1666, 0.0553], ["Ga", 0.8316, 0.4985, 0.0564], ["Ga", 0.9997, 0.8334, 0.0567], ["Ga", 0.0001, 0.334, 0.056], ["N", 0.0, 0.5, 0.0701], ["N", 0.1667, 0.8333, 0.0701], ["N", 0.0, 0.0, 0.0701], ["N", 0.1667, 0.3333, 0.0701], ["N", 0.3333, 0.6667, 0.0701], ["N", 0.3333, 0.1667, 0.0701], ["N", 0.5, 0.5, 0.0701], ["N", 0.6667, 0.8333, 0.0701], ["N", 0.5, 0.0, 0.0701], ["N", 0.6667, 0.3333, 0.0701], ["N", 0.8333, 0.6667, 0.0701], ["N", 0.8333, 0.1667, 0.0701], ["Ga", 0.0, 0.5, 0.1125], ["Ga", 0.1667, 0.8333, 0.1125], ["Ga", 0.0, 0.0, 0.1125], ["Ga", 0.1667, 0.3333, 0.1125], ["Ga", 0.3333, 0.6667, 0.1125], ["Ga", 0.3333, 0.1667, 0.1125], ["Ga", 0.5, 0.5, 0.1125], ["Ga", 0.6667, 0.8333, 0.1125], ["Ga", 0.5, 0.0, 0.1125], ["Ga", 0.6667, 0.3333, 0.1125], ["Ga", 0.8333, 0.6667, 0.1125], ["Ga", 0.8333, 0.1667, 0.1125], ["N", 0.1667, 0.6667, 0.1264], ["N", 0.3333, 1.0, 0.1264], ["N", 0.1667, 0.1667, 0.1264], ["N", 0.3333, 0.5, 0.1264], ["N", 0.5, 0.8333, 0.1264], ["N", 0.5, 0.3333, 0.1264], ["N", 0.6667, 0.6667, 0.1264], ["N", 0.8333, 1.0, 0.1264], ["N", 0.6667, 0.1667, 0.1264], ["N", 0.8333, 0.5, 0.1264], ["N", 0.0, 0.8333, 0.1264], ["N", 1.0, 0.3333, 0.1264], ["Ga", 0.1667, 0.6667, 0.1688], ["Ga", 0.3333, 1.0, 0.1688], ["Ga", 0.1667, 0.1667, 0.1688], ["Ga", 0.3333, 0.5, 0.1688], ["Ga", 0.5, 0.8333, 0.1688], ["Ga", 0.5, 0.3333, 0.1688], ["Ga", 0.6667, 0.6667, 0.1688], ["Ga", 0.8333, 1.0, 0.1688], ["Ga", 0.6667, 0.1667, 0.1688], ["Ga", 0.8333, 0.5, 0.1688], ["Ga", 0.0, 0.8333, 0.1688], ["Ga", 1.0, 0.3333, 0.1688], ["N", 0.0, 0.5, 0.1827], ["N", 0.1667, 0.8333, 0.1827], ["N", 0.0, 0.0, 0.1827], ["N", 0.1667, 0.3333, 0.1827], ["N", 0.3333, 0.6667, 0.1827], ["N", 0.3333, 0.1667, 0.1827], ["N", 0.5, 0.5, 0.1827], ["N", 0.6667, 0.8333, 0.1827], ["N", 0.5, 0.0, 0.1827], ["N", 0.6667, 0.3333, 0.1827], ["N", 0.8333, 0.6667, 0.1827], ["N", 0.8333, 0.1667, 0.1827], ["Ga", 0.0, 0.5, 0.2251], ["Ga", 0.1667, 0.8333, 0.2251], ["Ga", 0.0, 0.0, 0.2251], ["Ga", 0.1667, 0.3333, 0.2251], ["Ga", 0.3333, 0.6667, 0.2251], ["Ga", 0.3333, 0.1667, 0.2251], ["Ga", 0.5, 0.5, 0.2251], ["Ga", 0.6667, 0.8333, 0.2251], ["Ga", 0.5, 0.0, 0.2251], ["Ga", 0.6667, 0.3333, 0.2251], ["Ga", 0.8333, 0.6667, 0.2251], ["Ga", 0.8333, 0.1667, 0.2251], ["N", 0.1667, 0.6667, 0.2389], ["N", 0.3333, 1.0, 0.2389], ["N", 0.1667, 0.1667, 0.2389], ["N", 0.3333, 0.5, 0.2389], ["N", 0.5, 0.8333, 0.2389], ["N", 0.5, 0.3333, 0.2389], ["N", 0.6667, 0.6667, 0.2389], ["N", 0.8333, 1.0, 0.2389], ["N", 0.6667, 0.1667, 0.2389], ["N", 0.8333, 0.5, 0.2389], ["N", 0.0, 0.8333, 0.2389], ["N", 1.0, 0.3333, 0.2389], ["H", 0.3333, 1.0, 0.261], ["H", 0.1667, 0.1667, 0.261], ["H", 0.3333, 0.5, 0.261], ["H", 0.5, 0.8333, 0.261], ["H", 0.6667, 0.6667, 0.261], ["H", 0.6667, 0.1667, 0.261], ["H", 0.8333, 0.5, 0.261], ["H", 0.0, 0.8333, 0.261], ["H", 1.0, 0.3333, 0.261], ["O", 0.6917, 0.4176, 0.8252], ["O", 0.5626, 0.7103, 0.7067], ["O", 0.831, 0.644, 0.9621], ["O", 0.6123, 0.2099, 0.6978], ["O", 0.4196, 0.2444, 0.7057], ["O", 0.3594, 0.3589, 0.8958], ["O", 0.6548, 0.4397, 0.6955], ["O", 0.6271, 0.2942, 0.9582], ["O", 0.8566, 0.5587, 0.9183], ["Tb", 0.7548, 0.8309, 0.8619], ["B", 0.6959, 0.089, 0.8197], ["O", 0.9904, 0.004, 0.6495], ["Tb", 0.4244, 0.5304, 0.8644], ["O", 0.9478, 0.0099, 0.8475], ["O", 0.5087, 0.1515, 0.9184], ["B", 0.5469, 0.8531, 0.894], ["O", 0.3794, 0.8622, 0.6969], ["Tb", 0.1221, 0.979, 0.8553], ["Tb", 0.9998, 0.84, 0.6722], ["O", 0.5661, 0.6325, 0.7548], ["O", 0.3658, 0.6857, 0.649], ["O", 0.1192, 0.2621, 0.7077], ["B", 0.2421, 0.5457, 0.9479], ["Tb", 0.6106, 0.1158, 0.8798], ["B", 0.0671, 0.4926, 0.8537], ["O", 0.027, 0.9883, 0.9603], ["O", 0.1585, 0.9423, 0.7071], ["O", 0.4324, 0.0393, 0.7503], ["O", 0.0252, 0.5433, 0.7717], ["Tb", 0.3234, 0.826, 0.9345], ["O", 0.9784, 0.444, 0.8764], ["B", 0.8104, 0.7941, 0.7933], ["O", 0.877, 0.7263, 0.7826], ["Tb", 0.5584, 0.8796, 0.6731], ["Tb", 0.7516, 0.8619, 0.7336], ["O", 0.853, 0.2607, 0.754], ["O", 0.178, 0.838, 0.651], ["O", 0.7144, 0.7304, 0.8157], ["Tb", 0.224, 0.5307, 0.8023], ["O", 0.8942, 0.185, 0.9612], ["O", 0.2473, 0.1112, 0.8961], ["O", 0.5709, 0.8851, 0.751], ["Tb", 0.9538, 0.1531, 0.6741], ["O", 0.4872, 0.4802, 0.6469], ["O", 0.6851, 0.9615, 0.8938], ["Tb", 0.0766, 0.7436, 0.8026], ["O", 0.2744, 0.1191, 0.9629], ["O", 0.2001, 0.5736, 0.9224], ["O", 0.4439, 0.8884, 0.8935], ["Tb", 0.0071, 0.2219, 0.8571], ["O", 0.8339, 0.6355, 0.6491], ["B", 0.2725, 0.2312, 0.8823], ["O", 0.4225, 0.2997, 0.7832], ["O", 0.9538, 0.5002, 0.7049], ["Tb", 0.2813, 0.2721, 0.7469], ["O", 0.6977, 0.8275, 0.9576], ["Tb", 0.6862, 0.6599, 0.9274], ["Tb", 0.65, 0.1063, 0.7385], ["B", 0.5047, 0.6005, 0.7273], ["O", 0.8284, 0.2175, 0.6482], ["O", 0.6651, 0.3372, 0.8731], ["O", 0.7575, 0.0202, 0.7031], ["O", 0.6372, 0.9589, 0.833], ["Tb", 0.3341, 0.8048, 0.7437], ["O", 0.3248, 0.1703, 0.6486], ["Tb", 0.833, 0.3626, 0.7923], ["O", 0.4376, 0.5811, 0.8179], ["O", 0.221, 0.9556, 0.817], ["O", 0.8505, 0.8394, 0.9041], ["O", 0.0359, 0.5393, 0.8284], ["Tb", 0.6552, 0.6247, 0.6745], ["O", 0.164, 0.8711, 0.9595], ["Tb", 0.3129, 0.3373, 0.6749], ["O", 0.1705, 0.0473, 0.7538], ["Tb", 0.4109, 0.1022, 0.7937], ["O", 0.1419, 0.3145, 0.6476], ["O", 0.1841, 0.3762, 0.7702], ["O", 0.5075, 0.4823, 0.9568], ["Tb", 0.5601, 0.8071, 0.7956], ["O", 0.5178, 0.177, 0.8392], ["B", 0.6333, 0.2213, 0.9339], ["O", 0.0188, 0.5205, 0.6467], ["B", 0.1519, 0.9909, 0.9588], ["O", 0.2207, 0.2316, 0.8554], ["B", 0.6193, 0.311, 0.8451], ["O", 0.6524, 0.5936, 0.8756], ["O", 0.8445, 0.7473, 0.7088], ["Tb", 0.9798, 0.3667, 0.9259], ["O", 0.3401, 0.6638, 0.9627], ["Tb", 0.8981, 0.6076, 0.7393], ["O", 0.1242, 0.8106, 0.7503], ["O", 0.9793, 0.7552, 0.8468], ["B", 0.1525, 0.9382, 0.7377], ["B", 0.5616, 0.3016, 0.7014], ["O", 0.9611, 0.519, 0.9603], ["O", 0.6834, 0.8106, 0.6478], ["Tb", 0.1965, 0.6575, 0.6766], ["Tb", 0.3682, 0.0417, 0.6799], ["O", 0.7462, 0.2314, 0.9204], ["O", 0.2318, 0.605, 0.7201], ["O", 0.7282, 0.4429, 0.7645], ["O", 0.8044, 0.9006, 0.7798], ["Tb", 0.4194, 0.277, 0.933], ["O", 0.1748, 0.4116, 0.9593], ["O", 0.6404, 0.1085, 0.7943], ["O", 0.4135, 0.4718, 0.7176], ["O", 0.3278, 0.7507, 0.7916], ["O", 0.8083, 0.2024, 0.8332], ["Tb", 0.8372, 0.5577, 0.8701], ["Tb", 0.86, 0.013, 0.9305], ["Tb", 0.8194, 0.4075, 0.6694], ["O", 0.18, 0.4688, 0.8515], ["O", 0.5083, 0.0157, 0.6472], ["O", 0.4806, 0.9625, 0.9612], ["Tb", 0.0629, 0.4045, 0.7354], ["B", 0.8851, 0.5737, 0.947], ["O", 0.5218, 0.7197, 0.8924], ["Tb", 0.602, 0.5042, 0.7909], ["O", 0.9864, 0.1981, 0.902]]}, "definitions": "The barrier for holes is the channel's valence edge less the insulator's, and that for electrons is the insulator's conduction edge less the channel's. By our own rule, the glass's valence edge passes over one filled level for every 20 anions, which in oxides usually puts it 0.2 to 0.7 eV under the highest, and with nitrogen can put it further. Its conduction edge passes over up to as many empty levels that are spread over fewer than ten atoms.", "run_times": ["r²SCAN and HSE06 on the channel's crystal in our DFT code (4 atoms): 11 s on 16 vCPUs (Intel Xeon).", "melt, quench and vibrations of the glass with PET-MAD, 6 runs (100 atoms): 920 to 1,463 s each on 4 vCPUs (AMD EPYC, Intel Xeon).", "r²SCAN relaxation of the glass in our DFT code, 6 runs (100 atoms): 214 to 857 s each on 16 vCPUs (Intel Xeon).", "levels of the glass in our DFT code, once with HSE06 and twice with dielectric-dependent PBE0, 6 runs (100 atoms): 254 to 576 s each on 16 vCPUs (Intel Xeon).", "melt and quench of the insulator on the channel with PET-MAD, 10 runs (287 atoms): 824 to 1,952 s each on 16 vCPUs (AMD EPYC, Intel Xeon).", "r²SCAN relaxation of the stack in our DFT code, 10 runs (377 atoms): 427 to 1,241 s each on 16 vCPUs (Intel Xeon)."]}